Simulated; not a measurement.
{"formula": "Ba4OI6", "space_group": "P6_3mc", "property": "orbital make-up of the electronic states", "method": {"name": "r²SCAN+rVV10, with Löwdin's projections of the states", "program": "our DFT code", "known_error": "In our tests on 61 crystals, our DFT code and VASP agreed within 0.05 eV on a centre and 1 point on a share nine times in ten, but another choice of orbitals often changes a share by 10 to 60% of itself, and typically moves a centre by 0.1 eV, or by 0.3 for an early metal's d and 0.7 for a metal's p."}, "notes": ["Our DFT code projects the states on free atoms' orbitals, made orthogonal by Löwdin's method, and our own script averages over energy, so counts and shares are approximate.", "A shell's centre is the mean energy of the middle 80% of its filled states, over all its element's atoms, and its marks are the means around their 10% and 90% points. Its count includes its share of the bonds, so a formally empty shell has one too.", "What a shell has below the lowest energy that is counted, as in the 2s bands of N, O and F, is left out, so its count can be short.", "Energies are from the valence-band top, and states are counted down to −12 eV, or −17 for Ba 5p. A shell may have gaps between its marks, so its centre is a mean and needn't be a level. Weight in a distant band can pull a mark far out, and the centre too.", "The shares of the highest filled and the lowest empty state are means over any states that are degenerate with them. Those within 0.3 eV can differ, since a flatter band nearby can outweigh that state.", "The rest of the states lies in shells that aren't named, such as most elements' outer s, or in no orbital, as between the atoms. Most metals' empty p shells aren't projected on, so their neighbours' counts and shares take in part of that weight.", "The empty d shell of Ba is projected on for the shares, and not for the counts.", "The d shell of Ba is wide enough to take in part of the neighbours' states, so its weight in the filled states can be too high.", "These states are calculated without spin–orbit coupling, which would split Ba 5p and I 5p.", "The remaining notes are on the crystal's structure and ground state.", "The gap of a halide in r²SCAN+rVV10 is typically 25 to 35% too narrow, by our tests.", "With spin–orbit coupling a gap in r²SCAN+rVV10 is usually too narrow, so it needn't be nearer the real one than the gap without."], "caution": "The crystal's structure or ground state is in some doubt; see the notes after the results.", "structure": {"cell": {"a": 10.879, "c": 8.428}, "sites": [["Ba", "2b", "1/3", "2/3", 0], ["Ba", "6c", 0.2041, 0.7959, 0.393], ["O", "2b", "1/3", "2/3", 0.2989], ["I", "6c", 0.1363, 0.8637, 0.0083], ["I", "6c", 0.4679, 0.5321, 0.6966]], "relaxed_in": "r²SCAN+rVV10", "starting_structure": "a measured one from the Crystallography Open Database"}, "values": {"filled_shells": {"Ba 5p": {"electrons_per_atom": 6.0, "centre_eV": -11.6, "lower_mark_eV": -12.2, "upper_mark_eV": -10.8}, "O 2p": {"electrons_per_atom": 5.5, "centre_eV": -0.74, "lower_mark_eV": -1.7, "upper_mark_eV": -0.3}, "I 5p": {"electrons_per_atom": 5.7, "centre_eV": -1.17, "lower_mark_eV": -2.2, "upper_mark_eV": -0.2}}, "shares_within_0.3_eV_of_the_valence_band_top_percent": {"I 5p": 87, "O 2p": 8, "Ba 5d": 3, "the rest": 2}, "shares_within_0.3_eV_of_the_conduction_band_bottom_percent": {"Ba 5d": 80, "I 5p": 3, "O 2p": 1, "the rest": 16}, "shares_of_the_highest_filled_state_percent": {"I 5p": 89, "O 2p": 8, "Ba 5d": 2, "the rest": 2}, "shares_of_the_lowest_empty_state_percent": {"Ba 5d": 82, "I 5p": 2, "O 2p": 1, "the rest": 16}}, "ground_state": {"method": "r²SCAN+rVV10", "program": "our DFT code", "energy_above_hull_meV_per_atom": 0, "magnetic_order": "none"}, "notes_on_the_results": {"notes": ["The highest energy at which Ba 5p holds most of the states is −10.41 eV, and the next band begins 7.85 eV above that.", "The remaining notes are on the crystal's structure and ground state.", "The ground state's band edges weren't searched for again with spin–orbit coupling, so its gap with that may be too wide."]}, "run_times": {"this_property": ["Our DFT code, r²SCAN+rVV10 single point with density of states, 2 runs (22 atoms, 3×3×3 k-mesh, 252-point k-mesh for the density of states): 1.7 to 2.0 min each on 16 vCPUs (AMD EPYC).", "Of these, the runs added for the analysis of the shells (methods run: r²SCAN+rVV10) used 33 vCPU-minutes.", "Of these, the runs added for the analysis of the band edges (methods run: r²SCAN+rVV10) used 27 vCPU-minutes.", "A calculation may also rest on runs that weren't added for it."]}}